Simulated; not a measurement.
{"formula": "Ti4GeSi3", "space_group": "P2_1/m", "property": "vacancy", "of": {"defect": "Ge vacancy", "charge": 0}, "method": {"name": "r²SCAN supercell, relaxed in a fixed cell", "program": "dft", "known_error": "In 25 pure metals the vacancy's energy was 0.3 eV from the measured one on average and up to 1.1 eV off; no alloy or metallic compound was checked, and of magnetic compounds only two oxides, whose O vacancies were 0.3 and 0.9 eV too high."}, "notes": ["It is in a supercell of 96 atoms that repeats every 10.0 Å."], "caution": "Some of these results are doubtful; see the notes after them.", "values": {"formation_energy_with_its_atom_put_in_its_element_eV": 2.54, "the_same_with_no_atom_moved_eV": 2.75, "element_as": "Ge (space group Fd-3m)", "change_of_net_moment_muB": null}, "structure": {"cell": {"a": 5.018, "b": 3.649, "c": 13.133, "beta": 90.07}, "sites": [["Ti", "2e", 0.1252, 0.25, 0.0842], ["Ti", "2e", 0.1288, 0.25, 0.5871], ["Ti", "2e", 0.3662, 0.25, 0.8399], ["Ti", "2e", 0.3715, 0.25, 0.3413], ["Ge", "2e", 0.847, 0.25, 0.7737], ["Si", "2e", 0.6423, 0.25, 0.0223], ["Si", "2e", 0.6446, 0.25, 0.5214], ["Si", "2e", 0.8465, 0.25, 0.2735]], "relaxed_in": "r²SCAN", "starting_structure": "an ordered model of a disordered alloy, made by putting other elements into a structure from the Materials Project or the Crystallography Open Database and relaxing it with the learned potential PET-OMat"}, "ground_state": {"method": "r²SCAN", "program": "dft", "energy_above_hull_meV_per_atom": 14, "magnetic_order": "none"}, "notes_on_the_results": {"notes": ["Relaxing moves the nearest atoms: 2 Si by 0.17 Å inwards on average; 7 Ti by 0.01 Å inwards on average.", "A learned potential (PET-OMat) gave DFT its first guess, and found no other low minimum by pushing the atoms around this vacancy.", "It came out with a moment of 1.2 μB, which isn't settled, since r²SCAN gives false moments to some non-magnetic metals.", "The crystal lies above a mixture that has elemental Ge, so Ge's chemical potential in it may be above the element's, which would raise the energy by as much."]}, "run_times": {"this_property": ["The learned potential PET-OMat, relaxations of a supercell with a vacancy (95 atoms, 1 defect position): 43 s on 16 vCPUs (AMD EPYC).", "r²SCAN relaxation in a fixed cell, 3 runs (12 k-points, 4 steps): from 68 s (96 atoms) to 2.8 min (95 atoms, spin-polarised) on 16 vCPUs (AMD EPYC), summing to 5.4 min.", "r²SCAN single point, 4 runs: from 19 s (16 atoms, 576 k-points) to 2.8 min (95 atoms, 12 k-points, spin-polarised) on 16 vCPUs (AMD EPYC), summing to 7.3 min.", "r²SCAN single point (16 atoms, 72 k-points): 13 s on 4 vCPUs (AMD EPYC).", "r²SCAN single point (95 atoms, 96 k-points, spin-polarised): 7.5 min on 32 vCPUs (AMD EPYC).", "Together these used 7.6 vCPU-hours.", "Its runs, timed or not, include those on the perfect crystal, but not any shared ones behind its element's energy."]}}